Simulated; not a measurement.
{"step": "cyclo[C(CO)CHCHCHCH]* → cyclo[CCHCHCHCH]* + CO*", "face": "Rh(211)", "about": "Part of a network of reactions for the thermal atomic layer deposition of Rh on itself. The slab was cut from the crystal at rev-vdW-DF2's lattice (a = 3.811 Å), and is 8.4 Å thick, with its lowest 50% of atoms held. It has (111) terraces three atoms wide, between (100) steps. In rev-vdW-DF2's tests of this slab with Cl, CO and an adatom, a finer k-mesh than the energies' moved an energy of adsorption by up to 0.02 eV (1.3%), a wider cell (where the site was the same) by 0.006 eV (0.4%), and more held layers by 0.03 eV (1.7%), where the percentages are of those energies' mean size. The clean slab has no moment in rev-vdW-DF2, but r²SCAN+rVV10 has a magnetic state that is 2 meV an atom lower, which isn't used.", "method": "Plane-wave PAW DFT in our DFT code. rev-vdW-DF2 made the structures and vibrations, from starts that learned potentials proposed, and r²SCAN+rVV10, optB88-vdW and RPBE are single points on those structures. optB88-vdW is close kin to rev-vdW-DF2, so their agreement shows little, and RPBE has no dispersion, so it binds large fragments too weakly. A star marks what is adsorbed. Each fragment is alone in its cell on a clean face, where a film that grows is crowded and rough. Energies are electronic, with no zero-point energy unless they say so. The slab is Rh72, with its lowest 36 atoms held, in a cell of 1.07 nm² by 25 Å, with a dipole correction. Its k-mesh is 2×2 shifted for structures and 3×3 for energies, which are extrapolated from a Gaussian smearing of 0.2 eV. Each energy had a search for lower electronic states. rev-vdW-DF2's also tested for a magnet, and the other methods have spin only where it found one. Wavenumbers are with the slab held still, so by the reduced mass the stretch of a bond to one of its atoms is too low, by up to about half where that atom is much the lighter. Reactants and products are each at their lowest found, and apart, from runs that aren't among those timed here. Free molecules and solids were relaxed in rev-vdW-DF2 too, in cells and meshes of their own, and each method has one cutoff for them and the slab. Atoms count as bonded within 1.22 times the sum of their covalent radii plus 0.1 Å, and hollows of different stacking aren't told apart.", "search": "The learned potential PET-MAD began 18 scans and 40 guesses with the bonds half made, and refined the lowest, which it also tried at 24 other places. Another learned potential climbed from 32 copies of the lowest tops. DFT tried 4 of the lowest paths, and a lower one may exist. Moves between sites and conformers are taken to be faster than the step. One calculator jumped between all these structures, which is the likely cause of any warning on its trajectory's energy.", "known_errors": ["Against 15 barriers of small molecules on Ru, Rh, Ir and NiAl, derived from measurements (three are those of functionals that match molecular beams, one of them RPBE), the mean absolute error was 0.41 eV (46% of the mean size) in rev-vdW-DF2, 0.50 (55%) in r²SCAN+rVV10, 0.35 (39%) in optB88-vdW and 0.16 (18%) in RPBE. On average rev-vdW-DF2 put the 7 from the gas 0.56 eV (77%) too low, the 5 splittings on the surface 0.29 eV (31%) too low and the 3 recombinations 0.28 eV (22%) too high. In rev-vdW-DF2, 29 differences between them of over 0.2 eV (0.87 on average) were 58% off, and 86% had the right sign. So rev-vdW-DF2 missed our pass mark (0.2 eV and 25%, with differences under 50% off and 85% right in sign). RPBE met it. Trends between faces are barely tested. No measured case had a halogen, a precursor or a large ligand, or was on Mo or a silicide.", "A random 162 steps were searched again on PET-MAD alone, about three times as hard and from another seed. In rev-vdW-DF2 its top was over 0.1 eV lower (about 14% of a typical barrier) in 24, and that much higher in 11. Only 10 of the lower ones were converged saddles that lead to the products, and those were at most 0.5 eV lower.", "As a test of the program alone, VASP made r²SCAN+rVV10 single points on the same structures for 1099 steps of smaller fragments without spin. Its barriers differed from our DFT code's by a mean 0.004 eV (0.6% of their mean size), and by at most 0.03."], "outcome": "The top is a saddle that was converged on DFT's forces, with a negative curvature along its mode. DFT relaxations from its two sides gave the structures before and after it. Those could stop at 0.05 eV/Å, so either may be a shelf and no true minimum.", "top_above_the_reactants_eV": {"rev-vdW-DF2": 0.7, "r²SCAN+rVV10": 0.71, "optB88-vdW": 0.7, "RPBE": 0.76, "range": "0.06 eV, 8% of their mean size (0.01 eV without RPBE)"}, "top_above_the_free_molecule_eV": {"rev-vdW-DF2": -3.09, "r²SCAN+rVV10": -3.58, "optB88-vdW": -2.9, "RPBE": -1.25, "range": "2.33 eV, 86% of their mean size (0.68 eV without RPBE)", "signs": "agree"}, "reaction_energy_eV": {"rev-vdW-DF2": -0.65, "r²SCAN+rVV10": -0.81, "optB88-vdW": -0.62, "RPBE": -0.57, "range": "0.24 eV, 36% of their mean size (0.19 eV without RPBE)", "signs": "agree"}, "rates": {"about": "By transition-state theory, at kT/h over the highest in free energy of the top and the two sides, with no tunnelling, diffusion or count of equivalent paths. Where two fragments meet, a constant is per site, and is to be multiplied by both coverages. The adsorbate's atoms vibrate harmonically on a rigid slab, with imaginary modes and those under 50 cm⁻¹ raised to that, which understates the entropy of what is loosely bound.", "°C": [200, 300, 400], "forward": {"rev-vdW-DF2_zero_point_change_to_the_top_eV": -0.06, "rev-vdW-DF2_prefactor_over_the_top_at_300_°C_per_s": "3.0e+13", "log10_rate_constant_per_s": {"rev-vdW-DF2": [6.5, 7.8, 8.7], "r²SCAN+rVV10": [6.4, 7.7, 8.6], "optB88-vdW": [6.5, 7.8, 8.7], "RPBE": [5.9, 7.3, 8.2], "range": [0.6, 0.5, 0.5], "range_without_RPBE": [0.1, 0.1, 0.1]}}, "backward": {"rev-vdW-DF2_zero_point_change_to_the_top_eV": 0.03, "rev-vdW-DF2_prefactor_over_the_top_at_300_°C_per_s": "2.0e+12", "log10_rate_constant_per_s": {"rev-vdW-DF2": [-2.4, 0.1, 1.9], "r²SCAN+rVV10": [-4.2, -1.3, 0.7], "optB88-vdW": [-2.1, 0.4, 2.2], "RPBE": [-2.3, 0.3, 2.0], "range": [2.1, 1.7, 1.5], "range_without_RPBE": [2.1, 1.7, 1.5]}}, "from_the_gas": {"about": "Of an ideal gas that is trapped at every collision, and then either leaves or takes this step, on 15 sites a nm².", "collisions_per_site_and_s_at_10_Pa": [8400.0, 7600.0, 7100.0], "log10_chance_per_collision": {"rev-vdW-DF2": [0.0, 0.0, 0.0], "r²SCAN+rVV10": [0.0, 0.0, 0.0], "optB88-vdW": [0.0, 0.0, 0.0], "RPBE": [0.0, 0.0, 0.0], "range": [0.0, 0.0, 0.0], "range_without_RPBE": [0.0, 0.0, 0.0]}}}, "in_rev-vdW-DF2": {"apart": {"cyclo[C(CO)CHCHCHCH]*": "O to 1 Rh; C to 3 Rh; C to 1 Rh (×5)", "cyclo[CCHCHCHCH]*": "C to 3 Rh; C to 1 Rh (×4)", "CO*": "C to 2 Rh"}, "along_the_path": {"before": {"eV_against_the_top_on_the_structures_mesh": -0.25, "parting_C2–C3_Å": 1.5, "bonded": "C to 1 Rh (×6)"}, "top": {"eV_against_the_top_on_the_structures_mesh": 0.0, "parting_C2–C3_Å": 1.75, "bonded": "C to 1 Rh (×5); C to 2 Rh"}, "after": {"eV_against_the_top_on_the_structures_mesh": -0.94, "parting_C2–C3_Å": 3.03, "bonded": "C to 1 Rh (×5); C to 2 Rh"}}, "at_the_top": {"bonds_to_the_slab_Å": {"C2–Rh(s)": [1.86], "C3–Rh(s)": [2.15, 2.27], "C4–Rh(s)": [2.17], "C6–Rh(s)": [2.21], "C8–Rh(s)": [2.21], "C10–Rh(s)": [2.17]}, "own_bonds_Å": {"O1–C2": 1.18, "C2–C3": 1.75, "C3–C4": 1.49, "C4–C6": 1.43, "C6–C8": 1.47, "C3–C10": 1.49, "C8–C10": 1.43}, "bader_charge_e": -0.38, "bader_charges_e": {"O1": -1.08, "C2": 0.91, "C3": -0.16, "C4": -0.07, "C6": -0.09, "C8": -0.09, "C10": -0.07}, "work_function_eV": {"clean": 5.15, "with_it": 5.02}, "d_band_centre_of_the_bonded_atoms_when_clean_eV": -1.8, "largest_move_of_a_slab_atom_Å": 0.18, "wavenumbers_cm-1": "351i 58 125 153 204 224 300 360 361 412 488 567 640 743 757 779 782 840 881 915 968 989 1036 1104 1216 1280 1301 1338 1814 3063 3064 3082 3092", "structure_Å": "O1 0.00 0.00 3.03; C2 -0.04 -0.05 1.84; C3 0.85 1.04 0.80; C4 2.31 0.95 1.11; H5 2.77 0.00 1.38; C6 2.77 2.22 1.58; H7 3.64 2.36 2.22; C8 1.63 3.16 1.58; H9 1.59 4.03 2.23; C10 0.47 2.45 1.11; H11 -0.56 2.72 1.38; Rh(s) -0.53 -0.65 0.15; Rh(s) 0.89 1.09 -1.35; Rh(s) 3.32 1.91 -0.54; Rh(s) 1.21 3.64 -0.54"}}, "notes": ["No barrier was sought between the gas and its adsorbed state."], "run_times": ["a search for a fragment's poses with the learned potential PET-MAD (83 atoms): 702 s on 16 vCPUs (Intel Xeon).", "a search for a step's saddles with the learned potential PET-MAD (83 atoms): 716 s on 16 vCPUs (AMD EPYC).", "rev-vdW-DF2 search for a saddle and its ends in our DFT code, with the learned potential PET-MAD choosing the steps, 2 runs (83 atoms): 559 to 744 s each on 16 vCPUs (AMD EPYC, Intel Xeon).", "rev-vdW-DF2 relaxation of a slab in our DFT code (72 atoms): 34 s on 16 vCPUs (AMD EPYC).", "rev-vdW-DF2 single point on a slab in our DFT code, with a search for lower electronic states, 3 runs (72 to 83 atoms): 25 to 414 s each on 16 vCPUs (AMD EPYC).", "r²SCAN+rVV10 single point on a slab in our DFT code, with a search for lower electronic states, 2 runs (72 to 83 atoms): 122 to 206 s each on 16 vCPUs (AMD EPYC).", "optB88-vdW single point on a slab in our DFT code, with a search for lower electronic states, 2 runs (72 to 83 atoms): 38 to 82 s each on 16 vCPUs (AMD EPYC, Intel Xeon).", "RPBE single point on a slab in our DFT code, with a search for lower electronic states, 2 runs (72 to 83 atoms): 29 to 159 s each on 16 vCPUs (AMD EPYC, Intel Xeon).", "searches for saddles and their ends with a learned potential, and not DFT (83 atoms): 16 s on one shared H100.", "rev-vdW-DF2 force constants of an adsorbate by finite differences in our DFT code, 2 runs (83 atoms): 537 to 658 s each on 16 vCPUs (AMD EPYC)."]}